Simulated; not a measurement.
{"formula": "AuIrSe4", "space_group": "P2/m", "property": "relaxed structure and formation energy", "method": {"name": "r²SCAN", "program": "dft", "known_error": "On compounds other than oxides and halides in our tests, it missed measured formation enthalpies by 0.06 eV per atom and volumes by 1.6% on average. Its competing phases and elements may have used any of our builds. Put on one zero, their energies agreed within 0.13 meV per atom in nine of ten, but about one magnetic run in fifty ended in another state."}, "notes": ["A learned potential took the relaxation's first steps, and DFT finished it. No distortion of lower symmetry was looked for, except any that an order of spins or orbitals brings, so the crystal may be unstable against one.", "The values with spin–orbit coupling rest on a further run, with no atom moved. All the others leave it out.", "The hull is built from a list of measured and predicted phases of these elements, in the same method. Most of those were relaxed by a learned potential and then loosely by DFT, which in a few left the potential's cell as it was.", "In our tests the cohesive energies of 22 transition metals missed by 0.4 eV per atom on average, and a compound carries its elements' errors in proportion.", "A label such as Se1 counts that element's sites, in the structure's order.", "The formation energy is relative to fcc Au, fcc Ir and trigonal Se.", "Our list of phases has no other structure of this formula, so none was compared."], "caution": "Some of these results are doubtful; see the notes after them.", "structure": {"cell": {"a": 4.908, "b": 3.737, "c": 7.24, "beta": 91.61}, "sites": [["Au", "1a", 0, 0, 0], ["Ir", "1f", 0, 0.5, 0.5], ["Se", "2m", 0.2975, 0, 0.3967], ["Se", "2n", 0.208, 0.5, 0.8182]], "relaxed_in": "r²SCAN", "before_relaxation": {"source": "a calculated one from the Alexandria database", "space_group": "P2/m", "cell": {"a": 4.929, "b": 3.786, "c": 7.302, "beta": 91.28}, "sites": [["Au", "1a", 0, 0, 0], ["Ir", "1f", 0, 0.5, 0.5], ["Se", "2m", 0.296, 0, 0.3958], ["Se", "2n", 0.2074, 0.5, 0.816]]}}, "values": {"formation_energy_eV_per_atom": -0.302, "energy_above_hull_meV_per_atom": 0, "cohesive_energy_eV_per_atom": 3.74, "band_gap_eV": 0.3, "gap_is_direct": false, "least_direct_gap_eV": 0.83, "density_g_per_cm3": 8.82, "volume_Å3_per_atom": 22.12, "magnetic_order": "none", "formation_energy_with_spin_orbit_eV_per_atom": -0.303, "band_gap_with_spin_orbit_eV": 0.31, "least_direct_gap_with_spin_orbit_eV": 0.84, "dimensions_of_bonding": 3, "is_polar": false, "nearest_neighbours_Å": {"Se–Se": 2.45, "Ir–Se": 2.49, "Au–Se": 2.52}, "neighbours": {"Au": "6 Se (4 at 2.52 and 2 at 3.19 Å) [AuSe₄ square, angles 84 to 96°]", "Ir": "6 Se (2 at 2.49 and 4 at 2.50 Å) [IrSe₆ octahedron, angles 83 to 97°]", "Se1": "1 Se at 2.45 Å, 2 Ir at 2.50 Å and 1 Au at 3.19 Å", "Se2": "1 Ir at 2.49 Å and 2 Au at 2.52 Å"}, "shortest_distances_of_other_pairs_Å": {"Au–Au": 3.74, "Ir–Ir": 3.74}, "lowest_mixture_of_other_formulas": [{"formula": "Ir3Se8", "space_group": "R-3", "share_of_atoms": 0.611, "formation_energy_eV_per_atom": -0.354, "structure_is_from": "the Materials Project"}, {"formula": "AuSe", "space_group": "C2/m", "share_of_atoms": 0.333, "formation_energy_eV_per_atom": -0.132, "structure_is_from": "the Materials Project"}, {"formula": "Se", "share_of_atoms": 0.056}], "energy_above_that_mixture_meV_per_atom": -41}, "notes_on_the_results": {"notes": ["With a gap as narrow as this crystal's, r²SCAN can put the wrong valley lowest, as it does in Ge.", "Through its 6 Se, Au shares edges with 2 Au and 4 Ir. Through its 6 Se, Ir shares edges with 4 Au and 2 Ir.", "The relaxed crystal is itself among the listed phases, one from Alexandria.", "No moments survive from a start with parallel spins.", "The band gap is indirect, from the zone-boundary point k = (0.5, 0, −0.5) to a point near k = (0.49, 0.27, −0.01). The least direct gap lies at a point near k = (0.31, 0.21, −0.32). Here k is in the reciprocal axes of the conventional cell.", "In r²SCAN, a gap as narrow as this crystal's is often half the real one, or less."]}, "run_times": {"relaxation_and_ground_state": ["The learned potential PET-MAD, first guess at the structure, which DFT may not use (6 atoms): 9 s on 4 vCPUs (Intel Xeon).", "r²SCAN single point, 4 runs (6 atoms): from 8 s (105 k-points) to 15 s (288 k-points) on 4 vCPUs (AMD EPYC), summing to 48 s.", "r²SCAN relaxation (6 atoms, 140 k-points, 6 steps): 21 s on 4 vCPUs (AMD EPYC).", "r²SCAN single point with band energies (6 atoms, 180 k-points, bands at 252 k-points): 10 s on 16 vCPUs (AMD EPYC).", "r²SCAN single point with band energies, 3 runs (6 atoms, 180 k-points): from 14 s (bands at 90 k-points) to 17 s (bands at 60 k-points) on 4 vCPUs (AMD EPYC), summing to 46 s.", "r²SCAN+SOC single point with band energies (6 atoms, 105 k-points, bands at 16 k-points): 10 s on 16 vCPUs (AMD EPYC).", "Together these used 14 vCPU-minutes."]}}